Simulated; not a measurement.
{"formula": "NiGa2Al6", "space_group": "Immm", "property": "Bader charges", "method": {"name": "r²SCAN, with Bader's analysis of the density", "program": "our DFT code", "known_error": "In our tests on over 100 crystals, our DFT code's and VASP's mean charges of an element differed by 0.01 e in the median, and by about 0.3 e at most, in perchlorates, where our DFT code's match a calculation with all the electrons."}, "notes": ["Sites are numbered by element in the order of the structure's list, and are given only where an element's atoms differ by 0.05 e or more.", "A Bader charge is not an oxidation state: in a salt it's usually smaller, and in an alloy it also counts how the atoms share the space.", "Our own script averages the atoms' charges, and gives any maximum of the density on a bond between two like atoms of a non-metal or metalloid to those atoms.", "Electrons between the atoms, as in an electride, count as an atom's unless the density has a maximum there."], "structure": {"cell": {"a": 4.138, "b": 5.984, "c": 12.448}, "sites": [["Ni", "2a", 0, 0, 0], ["Ga", "4i", 0, 0, 0.3332], ["Al", "4h", 0, 0.2757, 0.5], ["Al", "8l", 0, 0.2361, 0.1551]], "relaxed_in": "r²SCAN", "starting_structure": "a calculated one from the Alexandria database"}, "values": {"mean_charges_e": {"Ni": -3.95, "Ga": -2.47, "Al": 1.48}, "charges_of_unlike_sites_e": {"Al1": 1.53, "Al2": 1.46}, "mean_basin_volumes_Å3": {"Ni": 31.7, "Ga": 30.6, "Al": 10.2}}, "ground_state": {"method": "r²SCAN", "program": "our DFT code", "energy_above_hull_meV_per_atom": 14, "magnetic_order": "none"}, "notes_on_the_results": {"notes": ["The remaining notes are on the crystal's structure and ground state.", "The crystal's relaxation began in space group C2/m with 9 atoms in the primitive cell, and ended within 0.03 Å of the higher symmetry of space group Immm."]}, "run_times": {"this_property": ["Our DFT code, r²SCAN single point with Bader charges (9 atoms, 560 k-points): 37 s on 4 vCPUs (Intel Xeon)."]}}